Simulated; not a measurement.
{"formula": "Gd4GaSbS9", "space_group": "Aea2", "property": "the gap in a hybrid made for molecules, with unscreened exchange at long range", "method": {"name": "a long-range corrected hybrid, starting from the crystal as relaxed in r²SCAN", "program": "dft", "settings": {"hybrid": "LC-wPBE"}, "run_in": "LC-ωPBE", "as_run": ["The DFT code calculated the crystal as relaxed in r²SCAN, with no atom moved and in its magnetic order, in LC-ωPBE, which has no exact exchange at short range and 100% at long range, on PBE."], "in_general": "CAM-B3LYP (Yanai et al., 2004) and LC-ωPBE (Vydrov and Scuseria, 2006) lack a crystal's screening. Spin–orbit coupling and zero-point motion are left out. Allowing for those, in our tests CAM-B3LYP's gaps were 1 to 3 eV too wide in semiconductors and main-group oxides, and LC-ωPBE's 4 to 5, reaching 5 and 7 with partly filled d shells. CAM-B3LYP was within about 1 eV in alkali halides and alkaline-earth fluorides. The DFT code gives the levels and the moments. Our own scripts find the band edges, taking levels between the k-mesh's points from a like hybrid of shorter range."}, "notes": ["The DFT code calculated the crystal as relaxed in r²SCAN, with no atom moved and in its magnetic order, in LC-ωPBE, which has no exact exchange at short range and 100% at long range, on PBE."], "values": {"band_gap_by_LC-ωPBE_in_eV": 7.89}, "structure": {"cell": {"a": 13.603, "b": 13.979, "c": 14.227}, "sites": [["Gd", "8b", 0.0995, 0.1719, 0], ["Gd", "8b", 0.1041, 0.1102, 0.4509], ["Gd", "8b", 0.185, 0.1661, 0.718], ["Gd", "8b", 0.1878, 0.3906, 0.4909], ["Ga", "8b", 0.0909, 0.3951, 0.227], ["Sb", "8b", 0.1141, 0.4213, 0.7633], ["S", "4a", 0, 0, 0.0069], ["S", "4a", 0, 0, 0.6359], ["S", "8b", 0.011, 0.1925, 0.8198], ["S", "8b", 0.0697, 0.2536, 0.5747], ["S", "8b", 0.0812, 0.0936, 0.2543], ["S", "8b", 0.0997, 0.4097, 0.935], ["S", "8b", 0.1882, 0.3019, 0.1324], ["S", "8b", 0.1977, 0.4865, 0.3143], ["S", "8b", 0.2451, 0.2326, 0.3861], ["S", "8b", 0.247, 0.0581, 0.0702]], "relaxed_in": "r²SCAN", "starting_structure": "a measured one from the Crystallography Open Database"}, "notes_on_the_results": {"notes": ["Band gap (LC-ωPBE): 7.89 eV, indirect, from a point near k = (0.36, 0.02, 0) to the zone-boundary point k = (0, 0, 1). The least direct gap is 7.96 eV, at a point near k = (0.36, 0.02, 0). r²SCAN's own gap is 2.48 eV, and its least direct gap is 2.54 eV. Here k is in the reciprocal axes of the conventional cell.", "Moments in LC-ωPBE: Gd1 6.96 (6.97 before), Gd2 6.95 (6.96 before), Gd3 6.96 (6.97 before), Gd4 6.96 (6.97 before) μB, with a net moment of 0.00 μB per formula unit."]}, "run_times": {"this_calculation": ["LC-ωPBE single point (60 atoms, 4 k-points, spin-polarised): 19 min on 32 vCPUs (AMD EPYC).", "The DFT code, double-range-separated hybrid single point with band energies (60 atoms, 4 k-points, bands at 2 k-points, spin-polarised): 34 min on 32 vCPUs (AMD EPYC).", "Together these used 28 vCPU-hours."]}}